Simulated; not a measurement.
{"formula": "CdZnCl4", "space_group": "C2/m", "property": "refractive index and optical absorption", "method": {"name": "r²SCAN+rVV10 by independent particles, moved to HSE06's gap, without excitons, local fields, phonons or spin–orbit coupling", "program": "dft", "known_error": "In our tests on 54 crystals with direct gaps over 1.2 eV, it missed the refractive index measured below the gap by 3% on average, while Abbe numbers were about a quarter too high, and absorption near the edge was often only half the measured."}, "notes": ["Local fields would lower the index and the absorption most for light polarised perpendicular to its layers. In our tests on four layered semiconductors, that index less the one within the layers was 0.2 to 0.6 too high, so a large birefringence may be half the real one, and a small one many times too small or of the wrong sign.", "The onsets rest on HSE06's gap, which is too narrow in such halides, and leave out excitons, which lower a real edge and so take back part of that error. In our tests on five, that gap lay from 1.5 eV under the measured edge of absorption to 0.3 above it.", "The remaining notes are on the crystal's structure and ground state.", "The gap of a halide in r²SCAN+rVV10 is typically 25 to 35% too narrow, by our tests."], "structure": {"cell": {"a": 13.22, "b": 3.674, "c": 6.416, "beta": 118.45}, "sites": [["Cd", "2a", 0, 0, 0], ["Zn", "2d", 0, 0.5, 0.5], ["Cl", "4i", 0.119, 0, 0.7688], ["Cl", "4i", 0.3787, 0, 0.6928]], "relaxed_in": "r²SCAN+rVV10", "starting_structure": "a calculated one from the Alexandria database"}, "values": {"refractive_index_at_long_wavelengths": 1.86, "electronic_permittivity": 3.47, "refractive_index_at_589_nm": 1.89, "refractive_index_at_589_nm_by_polarisation": {"perpendicular to the bc plane": 1.86, "along b": 1.91, "along c": 1.92}, "birefringence_at_long_wavelengths": 0.052, "birefringence_at_589_nm": 0.055, "abbe_number": 40, "onset_of_direct_absorption_at_1_per_μm_eV": 5.5, "onset_above_band_gap_eV": 0.25, "onset_of_direct_absorption_at_10_per_μm_eV": 6.16, "direct_absorption_at_589_nm_per_μm": 0, "efficiency_of_an_ideal_solar_cell_0.5_μm_thick_by_direct_absorption_percent": 0.0}, "ground_state": {"method": "r²SCAN+rVV10", "program": "dft", "energy_above_hull_meV_per_atom": 22, "magnetic_order": "none"}, "notes_on_the_results": {"notes": ["Every transition is moved up by 0.82 eV, which makes the least direct gap 5.33 eV, as in HSE06. The band gap in HSE06 is 5.25 eV, and without phonons nothing is absorbed between the two.", "The transition across r²SCAN+rVV10's least direct gap, at Γ, is forbidden or nearly so: its Kane energy 2|p|²/m is under 0.01 eV. The first transition at that point whose mean Kane energy is 1 eV or more lies 0.13 eV higher.", "Some polarisation reaches 1 per μm at 5.46 eV, and at 5.65 eV all of them do, a spread of 0.19 eV. The first polarisation lies perpendicular to the bc plane and the last along c, 89° apart.", "Up to 12 eV, the mean ε₂, smoothed by 0.1 eV, has a peak of 6.8 at 8.9 eV."]}, "run_times": {"this_property": ["HSE06 single point with band energies (6 atoms, 45 k-points, bands at 7 k-points): 14 s on 16 vCPUs (Intel Xeon).", "r²SCAN+rVV10 single point with independent-particle optics (6 atoms, 135 k-points, 57 bands, k·p interpolation between the k-points): 33 s on 4 vCPUs (Intel Xeon).", "r²SCAN+rVV10 single point with independent-particle optics (6 atoms, 135 k-points, 1 k-point for the optics, 16 empty bands): 17 s on 4 vCPUs (Intel Xeon).", "Together these used 7.1 vCPU-minutes."]}}